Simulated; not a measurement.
{"formula": "LaNiIrO6", "space_group": "P312", "property": "lattice thermal conductivity", "of": {"temperature_K": 300}, "method": {"name": "harmonic phonons by finite displacements in r²SCAN+U", "program": "Our DFT code for the forces and phonopy 4.13 for the interpolation, with our own scripts for the force constants and sums", "known_error": "In our tests of r²SCAN, 11 of 136 crystals with a measured structure had an imaginary mode, and in 7 crystals whose lowest mode was at 20i to 73i cm⁻¹, VASP's lay within 9 cm⁻¹ of it."}, "notes": ["Its magnetic state has less symmetry than its space group, as has any distortion that comes with it, which can split modes, and where it makes two kinds of one named point, the softer is listed.", "The values leave out spin–orbit coupling.", "The remaining notes are on the crystal's structure and ground state.", "With spin–orbit coupling a gap in r²SCAN+U is usually too narrow, so it needn't be nearer the real one than the gap without.", "The magnetic orders were compared without spin–orbit coupling, which is strong on Ir, and can change which is lowest.", "r²SCAN+U can choose the wrong magnetic order, or give one to a crystal that really has none."], "caution": "Some of these results are doubtful; see the notes after them.", "values": {"conductivity_W_per_m_K": null}, "structure": {"cell": {"a": 5.102, "c": 5.193}, "sites": [["La", "1a", 0, 0, 0], ["Ni", "1d", "1/3", "2/3", 0.5], ["Ir", "1f", "2/3", "1/3", 0.5], ["O", "6l", 0.3718, 0.0044, 0.7056]], "relaxed_in": "r²SCAN+U (U = 2.4 eV on Ni)", "starting_structure": "a calculated one from the Alexandria database"}, "ground_state": {"method": "r²SCAN+U", "program": "our DFT code", "energy_above_hull_meV_per_atom": 42, "magnetic_order": "antiferromagnetic", "kind_of_order_is_decided_in_this_method": false}, "notes_on_the_results": {"notes": ["No conductivity was calculated, since the Boltzmann equation needs every phonon to be real.", "There are imaginary modes at 3 of the 6 wavevectors that were calculated. The lowest calculated mode is 54i cm⁻¹ at M. It has 35% of its kinetic energy on La, 31% on O and 31% on Ir. O moves furthest. So the crystal would distort at 0 K, unless zero-point motion prevents it. Heat can make such a structure stable, which harmonic phonons can't show.", "The remaining notes are on the crystal's structure and ground state.", "The magnetic order is undecided, since the states that were compared may fill their orbitals differently.", "In its magnetic order, a distortion strains the crystal by up to 1.6% and shifts atoms by up to 0.06 Å, which is averaged out in the structure that is given.", "The crystal has moments on Ir, which has no U, and in our tests on such compounds the gap in r²SCAN+U was typically a third of HSE06's."]}, "run_times": {"this_property": ["Our DFT code, r²SCAN+U single point, 128 runs (spin-polarised): from 29 s (18 atoms, 240 k-points) to 3.1 min (36 atoms, 120 k-points) on 16 vCPUs (AMD EPYC), summing to 3.0 h.", "Our DFT code, PBEsol+U single point, 12 runs (18 atoms, spin-polarised): from 11 s (24 k-points, light settings) to 30 s (48 k-points) on 4 vCPUs (AMD EPYC), summing to 4.1 min.", "Our DFT code, PBEsol+U single point, 2 runs (18 atoms, spin-polarised): 21 s (168 k-points) and 29 s (192 k-points) on 16 vCPUs (AMD EPYC).", "Our DFT code, PBEsol+U search for the lowest filling of the orbitals, 2 runs (18 atoms, 12 k-points, spin-polarised, light settings): 10 to 57 s each on 4 vCPUs (AMD EPYC).", "Our DFT code, PBEsol+U relaxation (18 atoms, 90 k-points, spin-polarised, 8 steps): 26 s on 16 vCPUs (AMD EPYC).", "Our DFT code, PBEsol+U single point with band energies, 3 runs (18 atoms, 168 k-points, spin-polarised): from 12 s (bands at 11 k-points) to 56 s (bands at 201 k-points) on 16 vCPUs (AMD EPYC), summing to 88 s.", "Our DFT code, PBEsol+U DFPT permittivity and Born charges with their ground state (18 atoms, 168 k-points, further k-points of its own for the field's response, spin-polarised): 2.1 min on 16 vCPUs (AMD EPYC).", "phonopy, phonon spectrum and thermal properties from given force constants (9 atoms): 4 s on 4 vCPUs (AMD EPYC).", "phonopy, phonon density of states from given force constants (9 atoms): 2 s on 4 vCPUs (AMD EPYC).", "Together these used 49 vCPU-hours."]}}